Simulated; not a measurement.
{"formula": "Zr2TiPd4Sb4", "space_group": "I-42m", "property": "refractive index and optical absorption", "method": {"name": "r²SCAN by independent particles, moved to HSE06's gap, without excitons, local fields, phonons or spin–orbit coupling", "program": "dft", "known_error": "In our tests on 54 crystals with direct gaps over 1.2 eV, it missed the refractive index measured below the gap by 3% on average, while Abbe numbers were about a quarter too high, and absorption near the edge was often only half the measured."}, "notes": ["If p, d or f levels of Sb form a band edge, spin–orbit coupling mixes them, which can brighten a weak or forbidden transition, though not one that parity forbids, and can shrink the spread between polarisations.", "The onsets share the error of HSE06's gap. In our tests on nine compounds of Pd, Pt or Ir without moments, none an oxide, fluoride or chloride, HSE06 missed the measured gap by 0.3 eV on average, either way."], "caution": "The crystal's structure or ground state is in some doubt; see the notes after the results.", "structure": {"cell": {"a": 6.287, "c": 12.426}, "sites": [["Zr", "4d", 0, 0.5, 0.25], ["Ti", "2a", 0, 0, 0], ["Pd", "8i", 0.2336, 0.2336, 0.1255], ["Sb", "4c", 0, 0.5, 0], ["Sb", "4e", 0, 0, 0.2634]], "relaxed_in": "r²SCAN", "starting_structure": "a calculated one from the Open Quantum Materials Database"}, "values": {"refractive_index_at_long_wavelengths": 4.17, "electronic_permittivity": 17.4, "refractive_index_at_589_nm": 4.96, "refractive_index_at_589_nm_by_polarisation": {"across c": 5.03, "along c": 4.83}, "birefringence_at_long_wavelengths": 0.06, "birefringence_at_589_nm": 0.198, "abbe_number": null, "onset_of_direct_absorption_at_1_per_μm_eV": 1.42, "onset_above_band_gap_eV": 0.65, "onset_of_direct_absorption_at_10_per_μm_eV": 1.63, "direct_absorption_at_589_nm_per_μm": 59, "efficiency_of_an_ideal_solar_cell_0.5_μm_thick_by_direct_absorption_percent": 15.1}, "ground_state": {"method": "r²SCAN", "program": "dft", "energy_above_hull_meV_per_atom": 6, "magnetic_order": "none"}, "notes_on_the_results": {"notes": ["Every transition is moved up by 0.22 eV, which makes the least direct gap 1.16 eV, as in HSE06. The band gap in HSE06 is 0.77 eV, and without phonons nothing is absorbed between the two.", "The transition across r²SCAN's least direct gap, at Γ, is weak: its Kane energy 2|p|²/m is 0.05 eV, as a mean over polarisations (0.07 across c and 0.00 along c). That is summed over the 2 transitions within about 0.03 eV of the lowest. The first transition at that point whose mean Kane energy is 1 eV or more lies 1.22 eV higher.", "Some polarisation reaches 1 per μm at 1.36 eV, and at 1.49 eV all of them do, a spread of 0.13 eV. By axis, it is first reached at 1.36 eV across c and 1.49 eV along c.", "Up to 8 eV, the mean ε₂, smoothed, has a peak of 26 at 2.1 eV.", "Light of 589 nm lies above the direct gap, so the index there is the real part of a complex one, which we haven't tested and which can change fast with the wavelength. The mean index doesn't rise from 656 nm to 486, where it is 5.57 and 4.16, so it has no Abbe number.", "Sunlight (AM1.5G) offers 56.4 mA/cm² above the band gap of 0.77 eV, of which a film 500 nm thick on a mirror, with no reflection at its front, absorbs 34.5 by direct transitions. With only the radiative loss of a perfect absorber with that gap, a film's efficiency would be 15.1%. With so indirect a gap a real film also absorbs with a phonon's help, as silicon does, and could be far more efficient.", "The remaining notes are on the crystal's structure and ground state.", "Without spin–orbit coupling, a narrow gap in r²SCAN of a compound of Sb, Te, Hg or Tl can be too wide as well as too narrow."]}, "run_times": {"this_property": ["HSE06 single point with band energies (11 atoms, 75 k-points, bands at 6 k-points): 57 s on 16 vCPUs (AMD EPYC).", "r²SCAN single point with independent-particle optics, 2 runs (11 atoms, 147 k-points): 42 s (1 k-point for the optics, 52 empty bands) and 8.7 min (82 empty bands) on 4 vCPUs (AMD EPYC).", "Together these used 53 vCPU-minutes."]}}